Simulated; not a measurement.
{"formula": "TiNi3", "space_group": "P6_3/mmc", "property": "electron–phonon coupling and superconductivity", "method": {"name": "Harmonic phonons and their coupling to the electrons by linear response in r²SCAN, without spin–orbit coupling, and then the isotropic Eliashberg equations, with an assumed μ* of 0.13, the conventional value (arXiv:cond-mat/9604124), which we take at the phonons' root mean square energy", "program": "dft", "known_error": "In our tests on 39 superconductors it gave 0.3 to 5.5 times the measured transition temperature, and typically 1.3 times, on 20 its λ was typically 1.5 times the value inferred from experiment, and a few metals that hardly superconduct, or don't, got transitions of up to 12 K."}, "notes": ["The mesh of phonons stands for a supercell 15 Å wide. The electrons' smearing of 0.4 eV, with which the phonons were calculated, can hide a weak charge-density wave. For the sums over the Fermi surface, the phonons and their coupling were interpolated onto a much denser mesh.", "A transition temperature of zero means that none was found down to 0.1 K."], "values": {"electron_phonon_coupling_lambda": 0.08, "lambda_by_the_element_that_moves": {"Ti": 0.02, "Ni": 0.06}, "three_lowest_branches_share_of_lambda_percent": 9, "most_strongly_coupled_share_of_the_zone_that_gives_half_of_lambda_percent": 26, "superconducting_temperature_K": 0.0, "superconducting_temperature_at_other_mu_star_K": {"0.10": 0, "0.16": 0}, "superconducting_temperature_anisotropic_K": 0.0, "sommerfeld_coefficient_with_phonon_enhancement_mJ_per_K2_per_mol_of_formula_units": 1.8, "states_of_both_spins_at_fermi_level_per_eV_per_atom": 0.18, "plasma_energy_eV": 2.0, "root_mean_square_fermi_speed_1e6_m_per_s": 0.31, "coupling_weighted_logarithmic_mean_phonon_energy_meV": 26, "coupling_weighted_root_mean_square_phonon_energy_meV": 29, "lambda_times_mean_square_phonon_energy_meV2": 68, "phonon_energy_below_which_half_of_lambda_lies_meV": 28, "highest_phonon_energy_meV": 38}, "structure": {"cell": {"a": 5.053, "c": 8.237}, "sites": [["Ti", "2a", 0, 0, 0], ["Ti", "2c", "1/3", "2/3", 0.25], ["Ni", "6g", 0.5, 0, 0], ["Ni", "6h", 0.8278, 0.6556, 0.25]], "relaxed_in": "r²SCAN", "starting_structure": "a measured one from the Crystallography Open Database"}, "ground_state": {"method": "r²SCAN", "program": "dft", "energy_above_hull_meV_per_atom": 0, "magnetic_order": "none"}, "notes_on_the_results": {"notes": ["With an eighth of the points on the mesh for the Fermi surface, λ comes out 2% higher. The full mesh's density of states is within 3% of the converged one. The phonons' own mesh wasn't refined. At q = (0.5, 0, 0) and q = (0.5, 0, 0.5) in the reciprocal axes of the cell that is given, where a distortion would double the primitive cell, the phonons are merely interpolated, so an instability there could be missed."]}, "run_times": {"this_property": ["r²SCAN single point, 2 runs (16 atoms): 8 s (75 k-points) and 23 s (600 k-points) on 4 vCPUs (AMD EPYC).", "r²SCAN relaxation (16 atoms, 320 k-points, 2 steps): 8 s on 16 vCPUs (AMD EPYC).", "r²SCAN DFPT electron–phonon coupling with its ground state, Boltzmann resistivity and Eliashberg equations (16 atoms, 144 k-points, 18-point q-mesh, 3,888-point fine k- and q-mesh): 61 min on 60 vCPUs (Intel Xeon).", "Together these used 62 vCPU-hours."]}}